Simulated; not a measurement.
{"formula": "Zr4Ni3Pd", "space_group": "Pmm2", "property": "electric field gradients and quadrupole couplings", "method": {"name": "r²SCAN", "program": "our DFT code", "known_error": "In our tests on 74 crystals, 83 quadrupole couplings of various elements lay typically 10% from the measured ones, and within 25% four times in five, though small ones can be far off."}, "notes": ["The gradients are for atoms at rest. Vzz is the tensor's principal value of largest size. A coupling is the size of eQVzz/h, for the isotope's tabulated quadrupole moment Q (Stone, IAEA, INDC(NDS)-0833, 2021). A site's number counts its element's sites in the structure's order.", "The gradient at Pd is what is left of large parts that cancel. In our repeats of gradients over 0.3 × 10²¹ V/m² that passed our other checks, our DFT code's and VASP's sizes differed by over a quarter at 3 of 36 sites of Pd and 12 of 55 of Pt."], "caution": "Some of these results are doubtful; see the notes after them.", "values": {"sites": {"Zr1": {"Vzz_1e21_V_per_m2": 2.59, "asymmetry": 0.3, "isotope": "91Zr", "quadrupole_coupling_size_MHz": 11.0, "highest_NQR_line_MHz": 3.25}, "Zr2": {"Vzz_1e21_V_per_m2": -2.12, "asymmetry": 0.73, "isotope": "91Zr", "quadrupole_coupling_size_MHz": 9.02, "highest_NQR_line_MHz": 2.49}, "Zr3": {"Vzz_1e21_V_per_m2": 2.45, "asymmetry": 0.78, "isotope": "91Zr", "quadrupole_coupling_size_MHz": 10.4, "highest_NQR_line_MHz": 2.86}, "Zr4": {"Vzz_1e21_V_per_m2": -1.38, "asymmetry": 0.61, "isotope": "91Zr", "quadrupole_coupling_size_MHz": 5.87, "highest_NQR_line_MHz": 1.66}, "Ni1": {"Vzz_1e21_V_per_m2": 4.7, "asymmetry": 0.55, "Vzz_axis": "along a", "isotope": "61Ni", "quadrupole_coupling_size_MHz": 18.4, "highest_NQR_line_MHz": 9.65}, "Ni2": {"Vzz_1e21_V_per_m2": 4.16, "asymmetry": 0.31, "Vzz_axis": "along a", "isotope": "61Ni", "quadrupole_coupling_size_MHz": 16.3, "highest_NQR_line_MHz": 8.28}, "Ni3": {"Vzz_1e21_V_per_m2": 3.59, "asymmetry": 0.96, "Vzz_axis": "along a", "isotope": "61Ni", "quadrupole_coupling_size_MHz": 14.0, "highest_NQR_line_MHz": 8.03}, "Pd": {"Vzz_1e21_V_per_m2": 12.0, "asymmetry": 0.57, "isotope": "105Pd", "quadrupole_coupling_size_MHz": 192, "highest_NQR_line_MHz": 54.4}}}, "structure": {"cell": {"a": 3.298, "b": 4.128, "c": 10.112}, "sites": [["Zr", "1a", 0, 0, 0], ["Zr", "1b", 0, 0.5, 0.2909], ["Zr", "1c", 0.5, 0, 0.5057], ["Zr", "1d", 0.5, 0.5, 0.7736], ["Ni", "1a", 0, 0, 0.725], ["Ni", "1b", 0, 0.5, 0.561], ["Ni", "1c", 0.5, 0, 0.2353], ["Pd", "1d", 0.5, 0.5, 0.0604]], "relaxed_in": "r²SCAN", "starting_structure": "a calculated one from the Alexandria database"}, "ground_state": {"method": "r²SCAN", "program": "our DFT code", "energy_above_hull_meV_per_atom": 17, "magnetic_order": "none"}, "notes_on_the_results": {"notes": ["By Löwdin's projections, Ni1's d orbitals hold 8.79 electrons, and dxy + dx²−y² − (dxz + dyz)/2 − dz² is −0.04, with z along the axis of Vzz; Ni2's d orbitals hold 8.79 electrons, and dxy + dx²−y² − (dxz + dyz)/2 − dz² is −0.05, with z along the axis of Vzz; Ni3's d orbitals hold 8.81 electrons, and dxy + dx²−y² − (dxz + dyz)/2 − dz² is −0.06, with z along the axis of Vzz. These counts move charge from anions to cations, so they compare only between sites with like neighbours, and to about 0.03 electron. A positive imbalance makes Vzz more positive, but uneven p orbitals, which aren't counted, often outweigh it.", "The gradient at Ni1, Ni2 and Ni3 is less sure than the known error says. In our repeats of gradients over 0.3 × 10²¹ V/m² that passed our other checks, our DFT code's and VASP's sizes differed by over a quarter at 17 of 48 sites of Ni and 12 of 44 of Ir, against 4% of all others.", "At Zr1, Zr2, Zr3, Zr4 and Pd, a coarser mesh of k-points may change the gradient by up to a quarter, or by 0.04 × 10²¹ V/m² where it is small.", "Where the asymmetry is near 1, Vzz's sign and axis say little."]}, "run_times": {"this_property": ["Our DFT code, r²SCAN single point with electric field gradients, 2 runs (8 atoms): 35 s (1,430 k-points) and 60 s (2,808 k-points) on 16 vCPUs (AMD EPYC).", "Our DFT code, r²SCAN single point (8 atoms, 640 k-points): 75 s on 4 vCPUs (AMD EPYC).", "Together these used 30 vCPU-minutes."]}}